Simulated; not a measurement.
{"formula": "Sr2ZnSn2OS6", "space_group": "P-42_1m", "property": "an insulator's quasiparticle gap, as photoemission measures it", "method": {"name": "a repeat of G₀W₀, starting from the crystal as relaxed in r²SCAN", "program": "VASP 6.6.1", "settings": {"start": "r²SCAN"}, "as_run": ["G₀W₀ was repeated only on a coarser k-mesh and with the smaller bases, with no estimate of the repeat's own error. The corrections for finer meshes and for the largest basis are our DFT code's in both results, and are unchecked."], "by_quantity": ["band gap, least direct gap: G₀W₀ from r²SCAN"], "the_first_calculation_in_general": "One step of many-body perturbation theory corrects a starting functional's band edges for screened exchange and correlation. Excitons, phonons and spin–orbit coupling, which usually lower absorption edges, are left out. Started from r²SCAN it averaged 0.1 eV above 24 simple solids' measured gaps, and started from HSE06 0.3, scattering by 0.2. From r²SCAN, shallow filled d levels left gaps too narrow, by 1.4 eV in CuCl and 0.5 in ZnO, probably partly because our basis is incomplete. Our DFT code calculates the quasiparticle levels. Our own scripts extrapolate them in plane waves and k-points, interpolate the corrections onto the crystal's denser bands, and for heavy atoms may estimate spin–orbit coupling from its effect in r²SCAN."}, "caution": "Some of these results are doubtful; see the notes after them.", "values": {"band_gap_by_G₀W₀_from_r²SCAN_in_eV": 3.81, "least_direct_gap_by_G₀W₀_from_r²SCAN_in_eV": 3.82, "excess_of_the_least_direct_gap_over_the_band_gap_by_G₀W₀_from_r²SCAN_in_eV": 0.01}, "structure": {"cell": {"a": 9.702, "c": 6.367}, "sites": [["Sr", "4e", 0.1569, 0.6569, 0.4906], ["Zn", "2a", 0, 0, 0], ["Sn", "4e", 0.3669, 0.8669, 0.931], ["O", "2c", 0, 0.5, 0.2094], ["S", "4e", 0.3662, 0.8662, 0.2978], ["S", "8f", 0.0631, 0.1635, 0.2489]], "relaxed_in": "r²SCAN", "starting_structure": "a measured one from the Crystallography Open Database"}, "notes_on_the_results": {"notes": ["VASP repeated G₀W₀ from r²SCAN on the ground state's structure, with its own PAW files, on 2 k-points. A band edge lies off that mesh, so the two codes are taken to differ there as they do on it. VASP also repeated the runs that extrapolate the basis, up to a cutoff of 165 eV in the screening, on a coarse mesh. The corrections for finer meshes and higher cutoffs are our DFT code's.", "Band gap by G₀W₀: 3.81 eV with VASP's runs in place of those of our DFT code, against 3.78 from our DFT code alone. The least direct gap is 3.82 eV, against 3.79.", "G₀W₀ was repeated only on a coarser k-mesh and with the smaller bases, with no estimate of the repeat's own error. The corrections for finer meshes and for the largest basis are our DFT code's in both results, and are unchecked."]}, "run_times": {"this_calculation": ["VASP, G₀W₀@r²SCAN quasiparticle energies with their ground state, 3 runs (24 atoms, 2 k-points): from 14 min (1,500 bands, 100 eV screening cutoff) to 40 min (3,000 bands, 165 eV screening cutoff) on 60 vCPUs (Intel Xeon), summing to 69 min."]}}